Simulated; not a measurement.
{"formula": "Sr2GeSbAs", "space_group": "P2_1/m", "property": "band gap", "method": {"name": "HSE06, without phonons or spin–orbit coupling, but for the values that name the coupling", "program": "dft", "known_error": "In our tests HSE06 closed several narrow gaps, of up to 0.3 eV, and an optical one of 0.75 eV. A zero can also be false where the real crystal has a lower symmetry."}, "caution": "The crystal's structure or ground state is in some doubt; see the notes after the results.", "values": {"band_gap_eV": 0.0, "band_gap_with_spin_orbit_eV": 0.0}, "structure": {"cell": {"a": 7.408, "b": 4.411, "c": 10.077, "beta": 107.03}, "sites": [["Sr", "2e", 0.231, 0.25, 0.4026], ["Sr", "2e", 0.2329, 0.25, -0.0173], ["Ge", "2e", 0.5041, 0.25, 0.8049], ["Sb", "2e", 0.699, 0.25, 0.328], ["As", "2e", 0.8312, 0.25, 0.8106]], "relaxed_in": "r²SCAN+rVV10", "starting_structure": "a calculated one from the Alexandria database"}, "ground_state": {"method": "r²SCAN+rVV10", "program": "dft", "energy_above_hull_meV_per_atom": 103, "band_gap_eV": 0.0, "band_gap_with_spin_orbit_eV": 0.0, "magnetic_order": "none"}, "notes_on_the_results": {"notes": ["The valence and conduction bands overlap, by at least 0.14 eV.", "When HSE06 is made self-consistent with spin–orbit coupling, any gap is still under 0.05 eV.", "The remaining notes are on the crystal's structure and ground state.", "The crystal's relaxation moved far from the starting structure."]}, "run_times": {"this_property": ["HSE06 single point with band energies (10 atoms, 50 k-points, bands at 6 k-points): 36 s on 16 vCPUs (AMD EPYC).", "HSE06+SOC single point with band energies (10 atoms, 50 k-points, bands at 3 k-points): 2.8 min on 32 vCPUs (AMD EPYC).", "Together these used 1.7 vCPU-hours."]}}